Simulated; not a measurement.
{"formula": "Na2GaPaS5", "space_group": "Cmc2_1", "property": "Bader charges", "method": {"name": "r²SCAN+rVV10, with Bader's analysis of the density", "program": "our DFT code", "known_error": "In our tests on over 100 crystals, our DFT code's and VASP's mean charges of an element differed by 0.01 e in the median, and by about 0.3 e at most, in perchlorates, where our DFT code's match a calculation with all the electrons."}, "notes": ["Sites are numbered by element in the order of the structure's list, and are given only where an element's atoms differ by 0.05 e or more.", "A Bader charge is not an oxidation state: in a salt it's usually smaller, and in an alloy it also counts how the atoms share the space.", "Our own script averages the atoms' charges, and gives any maximum of the density on a bond between two like atoms of a non-metal or metalloid to those atoms.", "The values leave out spin–orbit coupling.", "The remaining notes are on the crystal's structure and ground state.", "Few compounds of Pa have been made, so a missing competing phase is likelier than usual.", "The gap in r²SCAN+rVV10 is typically 20 to 30% too narrow, by our tests.", "With spin–orbit coupling a gap in r²SCAN+rVV10 is usually too narrow, so it needn't be nearer the real one than the gap without."], "structure": {"cell": {"a": 3.931, "b": 17.087, "c": 12.671}, "sites": [["Na", "4a", 0, 0.0845, 0], ["Na", "4a", 0, 0.1087, 0.3234], ["Ga", "4a", 0, 0.4339, 0.2404], ["Pa", "4a", 0, 0.2203, 0.623], ["S", "4a", 0, 0.0582, 0.6335], ["S", "4a", 0, 0.2883, 0.9865], ["S", "4a", 0, 0.2971, 0.2688], ["S", "4a", 0, 0.3636, 0.6509], ["S", "4a", 0, 0.4982, 0.3866]], "relaxed_in": "r²SCAN+rVV10", "starting_structure": "a calculated one from the Alexandria database"}, "values": {"mean_charges_e": {"Na": 0.87, "Ga": 1.26, "Pa": 2.33, "S": -1.07}, "charges_of_unlike_sites_e": {"S1": -0.99, "S2": -1.06, "S3": -1.04, "S4": -1.13, "S5": -1.13}, "mean_basin_volumes_Å3": {"Na": 10.1, "Ga": 12.9, "Pa": 18.7, "S": 32.2}}, "ground_state": {"method": "r²SCAN+rVV10", "program": "our DFT code", "energy_above_hull_meV_per_atom": 81, "magnetic_order": "none"}, "run_times": {"this_property": ["Our DFT code, r²SCAN+rVV10 single point with Bader charges (18 atoms, 120 k-points): 34 s on 16 vCPUs (Intel Xeon)."]}}